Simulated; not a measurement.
{"material": "amorphous Zr₀.₉La₀.₁O₁.₄₂N₀.₃₅ on monolayer WS₂", "family": "amorphous insulators on monolayer channels", "design": {"channel": "WS2", "host": "Zr", "guest": "La", "share": 0.1, "nitrogen": 0.2}, "what": "one periodic stack of amorphous Zr₀.₉La₀.₁O₁.₄₂N₀.₃₅ and monolayer WS₂, with two interfaces", "formula": "La4W12Zr36H8N14O61S24", "method": "A stack is periodic, with one perfect trigonal prismatic sheet of 12 formula units between the two faces of a film of the insulator. The film was melted and quenched alone by the learned potential PET-MAD, with every mass set to 25 u, and four hydrogens on each face, which extra anions balance (two H₂O in an oxide). Restraints kept it within 21 Å, the anions apart, and each hydrogen on an anion near its face. That potential, with D3's dispersion, laid the sheet on the film and set the stack's height. Then r²SCAN+rVV10 relaxed its atoms for up to about eight steps at Γ, and r²SCAN at one other k-point lined up the sheet and the film's middle by the potentials at their atoms. The insulator's edges are medians over 6 cells of the glass alone, which PET-MAD quenched and r²SCAN relaxed. They are from PBE0 with 1/ε∞ of exact exchange, in one snapshot of PET-MAD's zero-point and 300 K vibrations. The sheet is cut from the 2H crystal, as r²SCAN+rVV10 relaxes that. Its edges are the free sheet's in HSE06, each moved as spin–orbit coupling moves r²SCAN's. The code is our DFT code, but for the crystal, the spin–orbit shifts and the glass's ε∞, which are VASP's.", "check_against_measurements": {"summary": "This method failed its check, against 20 barriers for holes by photoemission on MoS₂ and WS₂ of one or more layers. A change of insulator was 1.31 eV off (root mean square), where 0.5 was allowed and predicting no change gives 1.28. The values were 1.0 eV off, and the worst, one each of TiO₂ and ZnO, 2.5 eV. Three changes of channel on silica were 0.95 eV off, against 0.57. Six conduction edges by internal photoemission were from 0.4 eV too low to 1.4 eV too high. These figures are from before hydrogen was tethered to the anions in the melt. The channel's gap, which the barrier for electrons subtracts, is unchecked, as are the density, the permittivity and the bonds.", "properties": {}}, "caveats": ["The barriers rest on the dipoles of the film's faces, which the potential and the assumed amount of hydrogen set, and the standard errors leave that out. The potential feels no long-range field, and nothing keeps a film unpolarised. So a stack's barriers are for the film's middle, between faces whose own can differ by 2 eV. An insulator that is grown on a sheet may meet it quite differently, and its screening of the sheet's gap isn't included.", "A stack has a gap if r²SCAN gives it over 0.3 eV at its one k-point. The others are averaged in, and the mean is unsound if they are the majority.", "By our own rule, a cell is partly crystallised if its cations' strongest Bragg peak is over half a perfect crystal's. Glassy ones have 0.15 to 0.4 of it, and some lie between.", "The hybrid's gaps of these glasses can miss those of real films by about 2 eV either way. Silica's is 9.9 eV against a measured 8.9 (Afanas'ev and Stesmans, 2000).", "The quick quench leaves defects in some films, such as molecules of water, or silicon with under four anions."], "against_photoemission": "This very pair wasn't compared. In the check's ZrO₂ on monolayer WS₂, the barrier for holes is 0.57 eV below one group's measured value. Nitrogen moves the valence edge, and this design may miss by another amount.", "this_stack": {"electron_barrier_ev": 1.767, "hole_barrier_ev": 0.274, "r2scan_gap_at_one_k_point_ev": 1.656}, "mean_of_all_stacks": {"electron_barrier_ev": 1.649, "hole_barrier_ev": 0.398, "percent_with_a_gap": 100.0}, "partly_crystallised": false, "strongest_bragg_peak_of_the_cations": 0.228, "closest_pair_across_without_hydrogen": {"atoms": "S–O", "angstrom": 2.97}, "hydrogens_on_no_anion": 0, "quench_ps": 13.8, "structure_from_learned_potential": {"lattice_angstrom": [[10.97, 0.0, 0.0], [-5.485, 9.5, 0.0], [0.0, 0.0, 24.267]], "sites_fractional": [["W", 0.1813, 0.708, 0.0744], ["S", 0.8472, 0.3739, 0.0106], ["S", 0.8471, 0.3759, 0.1394], ["W", 0.3477, 0.0415, 0.0739], ["S", 0.0147, 0.707, 0.0098], ["S", 0.014, 0.7083, 0.1382], ["W", 0.1812, 0.2085, 0.0736], ["S", 0.8487, 0.8769, 0.0109], ["S", 0.8479, 0.8745, 0.138], ["W", 0.3474, 0.5422, 0.0738], ["S", 0.0129, 0.21, 0.0114], ["S", 0.015, 0.2087, 0.1386], ["W", 0.5146, 0.8754, 0.0748], ["S", 0.1799, 0.541, 0.0099], ["S", 0.1818, 0.5424, 0.139], ["W", 0.5143, 0.3744, 0.0737], ["S", 0.1805, 0.0415, 0.0091], ["S", 0.1804, 0.0411, 0.1376], ["W", 0.6802, 0.7073, 0.0739], ["S", 0.3474, 0.3752, 0.0092], ["S", 0.3487, 0.3765, 0.1371], ["W", 0.8467, 0.0425, 0.075], ["S", 0.5148, 0.7096, 0.0099], ["S", 0.5143, 0.708, 0.1391], ["W", 0.6804, 0.2079, 0.0752], ["S", 0.3483, 0.8746, 0.0099], ["S", 0.3475, 0.8755, 0.1387], ["W", 0.8472, 0.541, 0.0742], ["S", 0.515, 0.2077, 0.0097], ["S", 0.5127, 0.2082, 0.1388], ["W", 0.0153, 0.8745, 0.0738], ["S", 0.6809, 0.5411, 0.0097], ["S", 0.6807, 0.5417, 0.1383], ["W", 0.0141, 0.3762, 0.0752], ["S", 0.6807, 0.0424, 0.0108], ["S", 0.6807, 0.0414, 0.1397], ["O", 0.2978, 0.0202, 0.7503], ["O", 0.2903, 0.0037, 0.6006], ["O", 0.8518, 0.7105, 0.9045], ["Zr", 0.8493, 0.3759, 0.5989], ["Zr", 0.2748, 0.4313, 0.4882], ["Zr", 0.4752, 0.046, 0.3425], ["La", 0.8322, 0.8522, 0.7147], ["Zr", 0.1407, 0.8414, 0.7869], ["N", 0.607, 0.0599, 0.8064], ["O", 0.9443, 0.126, 0.2738], ["O", 0.5147, 0.961, 0.6852], ["O", 0.7224, 0.5669, 0.8033], ["O", 0.281, 0.9281, 0.3163], ["O", 0.3195, 0.3911, 0.3446], ["O", 0.9493, 0.8301, 0.6328], ["O", 0.3829, 0.5442, 0.6801], ["Zr", 0.7858, 0.2628, 0.8098], ["N", 0.0487, 0.0743, 0.7353], ["N", 0.0472, 0.5132, 0.5696], ["O", 0.0766, 0.238, 0.4604], ["O", 0.7246, 0.9302, 0.9025], ["Zr", 0.1061, 0.5709, 0.3697], ["O", 0.5563, 0.0072, 0.5709], ["Zr", 0.6073, 0.4488, 0.5096], ["O", 0.1592, 0.3348, 0.5566], ["O", 0.0236, 0.1323, 0.8956], ["N", 0.5534, 0.8539, 0.4861], ["O", 0.621, 0.0426, 0.295], ["O", 0.464, 0.6114, 0.4344], ["O", 0.6289, 0.5478, 0.352], ["Zr", 0.5365, 0.5561, 0.6251], ["Zr", 0.6837, 0.7869, 0.4439], ["N", 0.2904, 0.6994, 0.6262], ["O", 0.4851, 0.3704, 0.5854], ["O", 0.8132, 0.8915, 0.8108], ["Zr", 0.3731, 0.7487, 0.4348], ["Zr", 0.4699, 0.3644, 0.3867], ["Zr", 0.1991, 0.4752, 0.6217], ["Zr", 0.2337, 0.9677, 0.5197], ["Zr", 0.8112, 0.595, 0.3947], ["O", 0.3145, 0.6787, 0.3503], ["O", 0.446, 0.2089, 0.6758], ["O", 0.4049, 0.3529, 0.4694], ["O", 0.914, 0.4852, 0.781], ["O", 0.1255, 0.0725, 0.3544], ["Zr", 0.7674, 0.9987, 0.3139], ["N", 0.2352, 0.7296, 0.7413], ["O", 0.0297, 0.3643, 0.3559], ["O", 0.0347, 0.7699, 0.5331], ["N", 0.095, 0.9702, 0.8435], ["O", 0.9062, 0.1002, 0.3821], ["O", 0.6459, 0.4004, 0.4323], ["O", 0.5814, 0.7922, 0.6295], ["Zr", 0.8871, 0.9026, 0.8873], ["O", 0.6735, 0.2085, 0.6399], ["La", 0.4837, 0.5188, 0.7806], ["Zr", 0.8813, 0.8235, 0.5564], ["O", 0.2718, 0.5213, 0.8183], ["O", 0.6342, 0.8387, 0.3697], ["O", 0.1638, 0.7488, 0.418], ["O", 0.454, 0.7306, 0.8692], ["Zr", 0.2564, 0.177, 0.7054], ["Zr", 0.9048, 0.2702, 0.4283], ["N", 0.2163, 0.2237, 0.2474], ["N", 0.9037, 0.8143, 0.3955], ["N", 0.6654, 0.3007, 0.7518], ["Zr", 0.7016, 0.0318, 0.634], ["O", 0.6936, 0.6346, 0.5695], ["Zr", 0.8693, 0.5732, 0.8569], ["Zr", 0.4935, 0.1756, 0.5984], ["Zr", 0.7735, 0.5002, 0.7292], ["O", 0.7978, 0.3748, 0.8775], ["Zr", 0.409, 0.749, 0.6997], ["La", 0.0944, 0.7342, 0.6456], ["N", 0.3021, 0.2832, 0.7766], ["N", 0.8463, 0.9396, 0.4901], ["O", 0.8277, 0.1945, 0.5086], ["O", 0.7424, 0.6408, 0.4716], ["Zr", 0.6261, 0.8926, 0.8294], ["Zr", 0.0159, 0.022, 0.4373], ["O", 0.8651, 0.5182, 0.6534], ["N", 0.9869, 0.2756, 0.7877], ["O", 0.4462, 0.1185, 0.5102], ["O", 0.8436, 0.9811, 0.5964], ["Zr", 0.1171, 0.5308, 0.7753], ["O", 0.9282, 0.4892, 0.4335], ["Zr", 0.1068, 0.1707, 0.8121], ["O", 0.9822, 0.6447, 0.3388], ["O", 0.7918, 0.0491, 0.7067], ["Zr", 0.442, 0.7836, 0.5669], ["O", 0.1843, 0.987, 0.4394], ["Zr", 0.1016, 0.2257, 0.327], ["O", 0.6959, 0.3469, 0.5451], ["Zr", 0.5949, 0.062, 0.4825], ["O", 0.4451, 0.9617, 0.4179], ["O", 0.1774, 0.2803, 0.6599], ["O", 0.6445, 0.5741, 0.6953], ["O", 0.7044, 0.1658, 0.4112], ["O", 0.3927, 0.5681, 0.5585], ["N", 0.1909, 0.5409, 0.4528], ["O", 0.287, 0.7943, 0.5135], ["Zr", 0.509, 0.1003, 0.738], ["Zr", 0.0769, 0.617, 0.4982], ["La", 0.4889, 0.6385, 0.3183], ["O", 0.4765, 0.2239, 0.3411], ["O", 0.9132, 0.2301, 0.6189], ["O", 0.0849, 0.6778, 0.8408], ["Zr", 0.113, 0.8683, 0.366], ["O", 0.975, 0.7466, 0.738], ["Zr", 0.9913, 0.2215, 0.7046], ["O", 0.5528, 0.7568, 0.7597], ["O", 0.0813, 0.45, 0.6935], ["O", 0.0901, 0.0405, 0.531], ["Zr", 0.973, 0.1474, 0.5459], ["O", 0.6983, 0.8166, 0.2657], ["H", 0.1572, 0.2229, 0.2148], ["H", 0.2141, 0.13, 0.2456], ["H", 0.7389, 0.8215, 0.2304], ["H", 0.3174, 0.2986, 0.24], ["H", 0.1631, 0.9991, 0.8764], ["H", 0.9857, 0.1843, 0.9138], ["H", 0.3304, 0.6063, 0.8429], ["H", 0.4589, 0.7318, 0.9087]]}, "structure_after_r2scan": {"lattice_angstrom": [[10.97, 0.0, 0.0], [-5.485, 9.5, 0.0], [0.0, 0.0, 24.267]], "sites_fractional": [["W", 0.1997, 0.7213, 0.0751], ["S", 0.8662, 0.3876, 0.0109], ["S", 0.8652, 0.3882, 0.1405], ["W", 0.3664, 0.054, 0.0745], ["S", 0.0328, 0.7194, 0.0101], ["S", 0.0327, 0.7212, 0.1397], ["W", 0.1986, 0.2204, 0.0751], ["S", 0.8663, 0.8884, 0.0103], ["S", 0.8657, 0.8871, 0.1386], ["W", 0.3655, 0.554, 0.0748], ["S", 0.0329, 0.2238, 0.0115], ["S", 0.0319, 0.2206, 0.1399], ["W", 0.5331, 0.8882, 0.0745], ["S", 0.1986, 0.5539, 0.0106], ["S", 0.2005, 0.5556, 0.1401], ["W", 0.5323, 0.3871, 0.0754], ["S", 0.1996, 0.0545, 0.0098], ["S", 0.1986, 0.0515, 0.1385], ["W", 0.6982, 0.7195, 0.0742], ["S", 0.3656, 0.3869, 0.0103], ["S", 0.3655, 0.3878, 0.1397], ["W", 0.8654, 0.0552, 0.0749], ["S", 0.5317, 0.7203, 0.0097], ["S", 0.5321, 0.7206, 0.139], ["W", 0.6992, 0.2211, 0.0756], ["S", 0.3661, 0.8874, 0.0098], ["S", 0.3669, 0.8881, 0.1396], ["W", 0.8654, 0.5543, 0.0752], ["S", 0.5335, 0.2214, 0.0103], ["S", 0.5315, 0.22, 0.14], ["W", 0.0327, 0.8863, 0.0742], ["S", 0.6977, 0.5517, 0.0103], ["S", 0.6988, 0.5548, 0.1399], ["W", 0.0325, 0.3888, 0.076], ["S", 0.6995, 0.0563, 0.0101], ["S", 0.6991, 0.0538, 0.14], ["O", 0.2774, 0.0029, 0.7463], ["O", 0.2757, 0.0037, 0.6013], ["O", 0.8479, 0.6985, 0.9068], ["Zr", 0.8411, 0.3703, 0.5959], ["Zr", 0.2562, 0.4216, 0.4914], ["Zr", 0.4925, 0.075, 0.3476], ["La", 0.8178, 0.8386, 0.7107], ["Zr", 0.1253, 0.8276, 0.7852], ["N", 0.5944, 0.0415, 0.8087], ["O", 0.9557, 0.1395, 0.2696], ["O", 0.5047, 0.9576, 0.6848], ["O", 0.7065, 0.5481, 0.8035], ["O", 0.296, 0.9576, 0.3193], ["O", 0.3191, 0.4045, 0.3399], ["O", 0.9318, 0.819, 0.6287], ["O", 0.3708, 0.5371, 0.6809], ["Zr", 0.7723, 0.2463, 0.8112], ["N", 0.0375, 0.0635, 0.7351], ["N", 0.0432, 0.5123, 0.5695], ["O", 0.0668, 0.2417, 0.46], ["O", 0.7142, 0.9096, 0.9037], ["Zr", 0.1006, 0.5737, 0.3686], ["O", 0.5414, 0.9961, 0.5704], ["Zr", 0.606, 0.4594, 0.5102], ["O", 0.1441, 0.3232, 0.5586], ["O", 0.0104, 0.1168, 0.8972], ["N", 0.545, 0.8485, 0.4845], ["O", 0.6338, 0.0779, 0.2946], ["O", 0.4732, 0.6256, 0.4186], ["O", 0.6382, 0.5688, 0.3484], ["Zr", 0.524, 0.5488, 0.6261], ["Zr", 0.6834, 0.7981, 0.4379], ["N", 0.2805, 0.6947, 0.627], ["O", 0.4783, 0.3658, 0.5857], ["O", 0.8108, 0.8854, 0.8104], ["Zr", 0.3696, 0.7516, 0.4318], ["Zr", 0.4732, 0.3937, 0.387], ["Zr", 0.1868, 0.466, 0.6237], ["Zr", 0.225, 0.9651, 0.52], ["Zr", 0.8138, 0.6099, 0.3926], ["O", 0.306, 0.6862, 0.347], ["O", 0.4396, 0.203, 0.6784], ["O", 0.4039, 0.3705, 0.469], ["O", 0.8969, 0.4682, 0.7817], ["O", 0.126, 0.0816, 0.3566], ["Zr", 0.771, 0.0186, 0.3086], ["N", 0.2287, 0.7201, 0.7443], ["O", 0.0274, 0.3687, 0.3547], ["O", 0.0257, 0.7667, 0.5306], ["N", 0.0878, 0.9577, 0.8439], ["O", 0.9047, 0.109, 0.3784], ["O", 0.6475, 0.4221, 0.4315], ["O", 0.5691, 0.7847, 0.6302], ["Zr", 0.8811, 0.8888, 0.887], ["O", 0.6644, 0.2048, 0.6347], ["La", 0.471, 0.5089, 0.7828], ["Zr", 0.868, 0.8185, 0.5509], ["O", 0.2472, 0.4986, 0.8225], ["O", 0.64, 0.8629, 0.3645], ["O", 0.1597, 0.751, 0.4187], ["O", 0.4809, 0.6739, 0.864], ["Zr", 0.245, 0.167, 0.7047], ["Zr", 0.8942, 0.2701, 0.4258], ["N", 0.2463, 0.2026, 0.2587], ["N", 0.9072, 0.8257, 0.3945], ["N", 0.6555, 0.2792, 0.7518], ["Zr", 0.6893, 0.0259, 0.633], ["O", 0.6801, 0.6321, 0.57], ["Zr", 0.8541, 0.5569, 0.8565], ["Zr", 0.4795, 0.1719, 0.6], ["Zr", 0.7577, 0.481, 0.7281], ["O", 0.7826, 0.3604, 0.8791], ["Zr", 0.4002, 0.7435, 0.6992], ["La", 0.0793, 0.7262, 0.6431], ["N", 0.2894, 0.2708, 0.7767], ["N", 0.8396, 0.9492, 0.4869], ["O", 0.816, 0.1961, 0.5072], ["O", 0.7432, 0.6584, 0.4729], ["Zr", 0.6224, 0.8759, 0.8285], ["Zr", 0.0157, 0.0292, 0.4366], ["O", 0.854, 0.5058, 0.6535], ["N", 0.9713, 0.2603, 0.7882], ["O", 0.4394, 0.1189, 0.512], ["O", 0.8254, 0.9703, 0.593], ["Zr", 0.1032, 0.5203, 0.7773], ["O", 0.9278, 0.4886, 0.4315], ["Zr", 0.0941, 0.1575, 0.8116], ["O", 0.9859, 0.6572, 0.3377], ["O", 0.7815, 0.0383, 0.705], ["Zr", 0.4289, 0.7745, 0.5663], ["O", 0.184, 0.9938, 0.44], ["Zr", 0.1064, 0.2345, 0.3252], ["O", 0.7011, 0.3628, 0.5415], ["Zr", 0.5846, 0.0587, 0.4839], ["O", 0.4372, 0.9661, 0.4198], ["O", 0.1677, 0.2733, 0.6606], ["O", 0.6318, 0.5593, 0.6955], ["O", 0.6916, 0.1691, 0.4097], ["O", 0.3793, 0.5586, 0.5597], ["N", 0.196, 0.5477, 0.4534], ["O", 0.2789, 0.7953, 0.5146], ["Zr", 0.4915, 0.0829, 0.7418], ["Zr", 0.072, 0.6162, 0.4978], ["La", 0.4875, 0.6553, 0.3156], ["O", 0.4784, 0.2449, 0.3457], ["O", 0.9024, 0.2221, 0.6185], ["O", 0.0695, 0.6614, 0.8393], ["Zr", 0.1224, 0.88, 0.3666], ["O", 0.96, 0.7324, 0.7363], ["Zr", 0.9791, 0.211, 0.7048], ["O", 0.5505, 0.7503, 0.757], ["O", 0.0695, 0.4402, 0.6948], ["O", 0.0774, 0.0356, 0.5295], ["Zr", 0.9559, 0.1392, 0.5448], ["O", 0.6908, 0.8371, 0.2595], ["H", 0.2045, 0.1751, 0.2205], ["H", 0.2529, 0.1197, 0.2745], ["H", 0.7395, 0.8362, 0.2266], ["H", 0.3469, 0.2831, 0.2558], ["H", 0.1575, 0.9891, 0.8764], ["H", 0.9621, 0.1633, 0.9112], ["H", 0.315, 0.5744, 0.8471], ["H", 0.5003, 0.6774, 0.9029]]}, "definitions": "The barrier for holes is the channel's valence edge less the insulator's, and that for electrons is the insulator's conduction edge less the channel's. By our own rule, the glass's valence edge passes over one filled level for every 20 anions, which in oxides usually puts it 0.2 to 0.7 eV under the highest, and with nitrogen can put it further. Its conduction edge passes over up to as many empty levels that are spread over fewer than ten atoms.", "run_times": ["r²SCAN and HSE06 on the channel in our DFT code, 2 runs (3 to 12 atoms): 22 to 28 s each on 16 vCPUs (AMD EPYC, Intel Xeon).", "melt, quench and vibrations of the glass with PET-MAD, 6 runs (108 atoms): 1,938 to 2,370 s each on 4 vCPUs (AMD EPYC).", "r²SCAN relaxation of the glass in our DFT code, 6 runs (108 atoms): 148 to 864 s each on 16 vCPUs (AMD EPYC, Intel Xeon).", "levels of the glass in our DFT code, once with HSE06 and twice with dielectric-dependent PBE0, 6 runs (108 atoms): 274 to 532 s each on 16 vCPUs (AMD EPYC, Intel Xeon).", "melt and quench of the film with PET-MAD, 16 runs (123 atoms): 1,666 to 1,966 s each on 4 vCPUs (AMD EPYC).", "relaxation of the sheet on the film with PET-MAD and D3, 16 runs (159 atoms): 408 to 501 s each on 4 vCPUs (AMD EPYC).", "r²SCAN+rVV10 relaxation of the stack in our DFT code, 16 runs (159 atoms): 70 to 209 s each on 16 vCPUs (AMD EPYC, Intel Xeon)."]}